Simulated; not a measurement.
{"formula": "CsLiHfS3", "space_group": "Cmcm", "property": "Bader charges", "method": {"name": "r²SCAN, with Bader's analysis of the density", "program": "our DFT code", "known_error": "In our tests on over 100 crystals, our DFT code's and VASP's mean charges of an element differed by 0.01 e in the median, and by about 0.3 e at most, in perchlorates, where our DFT code's match a calculation with all the electrons."}, "notes": ["A Bader charge is not an oxidation state: in a salt it's usually smaller, and in an alloy it also counts how the atoms share the space.", "Our own script averages the atoms' charges, and gives any maximum of the density on a bond between two like atoms of a non-metal or metalloid to those atoms.", "The values leave out spin–orbit coupling.", "The remaining notes are on the crystal's structure and ground state.", "The gap in r²SCAN is typically 20 to 30% too narrow, by our tests."], "values": {"mean_charges_e": {"Cs": 0.82, "Li": 0.86, "Hf": 2.27, "S": -1.32}, "mean_basin_volumes_Å3": {"Cs": 35.6, "Li": 3.1, "Hf": 12.6, "S": 31.4}}, "structure": {"cell": {"a": 3.809, "b": 15.281, "c": 10.012}, "sites": [["Cs", "4c", 0, 0.2626, 0.25], ["Li", "4c", 0, 0.5424, 0.25], ["Hf", "4a", 0, 0, 0], ["S", "4c", 0, 0.9558, 0.25], ["S", "8f", 0, 0.3899, 0.542]], "relaxed_in": "r²SCAN", "starting_structure": "a calculated one, made by putting other elements into a structure from the Materials Project or the Crystallography Open Database and relaxing it with the learned potential PET-OMat"}, "ground_state": {"method": "r²SCAN", "program": "our DFT code", "energy_above_hull_meV_per_atom": 14, "magnetic_order": "none"}, "run_times": {"this_property": ["Our DFT code, r²SCAN single point with Bader charges (12 atoms, 144 k-points): 17 s on 4 vCPUs (AMD EPYC)."]}}